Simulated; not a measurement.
{"material": "Pd7Se2", "space_group": "P2_1/c (14)", "method": "Plane-wave PAW DFT in our DFT code, on a perfect, fully ordered crystal, which may really be disordered, or stable only at another pressure or temperature. The main method, r²SCAN, relaxed it at 0 K within its space group, and searched its primitive cell for a lower electronic or magnetic state. Its Fermi surface is in r²SCAN, PBEsol, LAK (the meta-GGA of Lebeda, Aschebrock and Kümmel), HSE06 and r²SCAN with spin–orbit coupling, all from that structure and any moments, with no further search. Spin–orbit coupling is left out unless it's named. The interpolated bands were cut into sheets at a row of energies, for a thermal mean at 295 K, and Chambers's formula was summed over the electrons' semiclassical orbits on them, without magnetic breakdown. Except in any section on phonons, the scattering isn't calculated. Every state is assumed to have either the same mean free path λ or the same relaxation time, whose size then cancels from the weak-field Hall coefficient. In r²SCAN, LAK, HSE06 and r²SCAN with spin–orbit coupling the sheets are the program's coarser ones, since the run with the usual ones failed. The Hall tensors for assumed scattering in r²SCAN, LAK, HSE06 and r²SCAN with spin–orbit coupling, at 295 K, and any bands' parts of them, come instead from further runs, in which our own code summed the weak-field limit of Chambers's formula over the sheets' triangles, with no orbits. Those sheets were cut at the usual accuracy.", "definitions": "The Hall tensor R is that of E = (R B) × J, and is negative for electrons. Its mean is a third of its trace. The Hall density is 1/|eR|, from that mean, and counts the carriers only for a single round pocket. ρλ is the resistivity times an equal path, and its mean is that of the mean conductivity. The Hall mobility is the size of the mean R over the mean resistivity, so in an anisotropic metal it mixes directions. It's left out where the anisotropy is extreme, or puts it above the mobility for every choice of axes. The ballistic conductance is per area of the named plane. x lies along a, y in the plane of a and b, and z at right angles to both.", "tests": "Our tests, as shares of a Hall tensor's largest component (or of 0.5e-10 m³/C, if that is more), for assumed scattering: in the main method, finer meshes and sheets moved about 4,000 metals' tensors at 0 K by a median 0.3%, about one in 100 by over 10%, and the worst by 56%. Our own sum over the triangles stands in for the orbits where the usual sheets failed, where ρλ differs over tenfold between directions, or where the tensors at 0 and 295 K lie very far apart. In PBEsol, VASP with BoltzTraP2 repeated 131 cells of up to 8 atoms within a median 2.5% for equal paths and 5% for equal times, though a tenth were over about 20% off, and the worst 73%. The finer settings moved the mean transverse magnetoresistance at 100 T nm by a median 0.3% of itself and up to 20%, where it's over 0.001%. HSE06's k-mesh is twice as coarse as the others', and neither it nor the phonons' meshes were tested.", "lab_check": "Our Hall coefficients missed their lab check, which was fixed beforehand for equal paths. In 15 nonmagnetic compounds at room temperature, two of them silicides and none an aluminide, the main method's differed from the measured ones by a median 59%, with one sign wrong, and 5 of 14 elements' signs were wrong too. For equal times the compounds' differed by 57%, with no sign wrong. With the phonons' own scattering they differed by 39%, with no sign wrong, in the 14 that gave a value. Most of the measurements are of films or were read off figures, and three doubtful ones were left out. Other studies of three of our worst misses, which we looked for only afterwards, differ from those used by up to tenfold and lie nearer to ours, so these figures may overstate our errors up to twofold.", "series": ["The Pd–Se system: Hall coefficients"], "doubts": ["Some of these results are doubtful; see the notes after them."], "with_the_phonons'_scattering": "Its phonons weren't calculated, so its stability is unchecked too.", "Hall_coefficient_at_295_K_for_assumed_scattering_1e-10_m3_C": {"r²SCAN": {"equal_mean_free_paths": {"xx": 0.357, "xz": -1.75, "yy": -0.188, "zx": -1.29, "zz": -2.12, "mean": -0.65}, "equal_relaxation_times": {"xx": 4.11, "xz": -2.54, "yy": -0.931, "zx": -1.83, "zz": 0.187, "mean": 1.12}}, "PBEsol": {"equal_mean_free_paths": {"xx": -0.486, "xz": -0.614, "yy": 0.765, "zx": -0.473, "zz": -3.77, "mean": -1.16}, "equal_relaxation_times": {"xx": 4.73, "xz": -2.04, "yy": 2.2, "zx": -1.75, "zz": -0.424, "mean": 2.17}}, "LAK": {"equal_mean_free_paths": {"xx": 0.978, "xz": -1.31, "yy": 0.373, "zx": -0.828, "zz": -1.1, "mean": 0.082}, "equal_relaxation_times": {"xx": 3.54, "xz": -2.11, "yy": -1.26, "zx": -1.28, "zz": 0.042, "mean": 0.775}}, "HSE06": {"equal_mean_free_paths": {"xx": 0.989, "xz": -0.949, "yy": -0.949, "zx": -0.539, "zz": -0.972, "mean": -0.31}, "equal_relaxation_times": {"xx": 3.99, "xz": -1.68, "yy": -2.16, "zx": -0.855, "zz": -0.059, "mean": 0.592}}, "r²SCAN with spin–orbit coupling": {"equal_mean_free_paths": {"xx": 0.204, "xz": -1.73, "yy": -0.853, "zx": -1.35, "zz": -2.3, "mean": -0.983}, "equal_relaxation_times": {"xx": 4.9, "xz": -2.11, "yy": -0.625, "zx": -1.58, "zz": 0.284, "mean": 1.52}}}, "its_mean_for_equal_paths": {"sign": "The methods disagree on its sign.", "range_across_methods_1e-10_m3_C": 1.24, "as_percent_of_their_mean_size": 190.0, "equal_times_give_the_opposite_sign_in": ["r²SCAN", "PBEsol", "HSE06", "r²SCAN with spin–orbit coupling"]}, "by_band_in_r²SCAN_for_equal_paths": {"about": "The bands near the Fermi level, upwards in energy, but for those with next to no part. Two that a screw axis sticks together on a face of the zone count as one.", "bands": [{"percent_of_the_conductivity": 0.0, "part_of_the_mean_Hall_coefficient_1e-10_m3_C": 0.006}, {"percent_of_the_conductivity": 49.3, "part_of_the_mean_Hall_coefficient_1e-10_m3_C": 7.32}, {"percent_of_the_conductivity": 50.6, "part_of_the_mean_Hall_coefficient_1e-10_m3_C": -7.97}]}, "magnetoresistance": {"about": "The rise of the resistivity in a field, in % and to no finer than 0.001, for equal paths. It depends only on the field times the path. A mean is over fields and currents along x, y and z. These values have no lab check.", "transverse_mean": {"r²SCAN": {"100 T nm": 3.8, "1000 T nm": 77.0}, "PBEsol": {"100 T nm": 3.9, "1000 T nm": 81.0}, "LAK": {"100 T nm": 3.8, "1000 T nm": 76.0}, "HSE06": {"100 T nm": 3.4, "1000 T nm": 71.0}, "r²SCAN with spin–orbit coupling": {"100 T nm": 3.3, "1000 T nm": 78.0}}, "longitudinal_mean": {"r²SCAN": {"100 T nm": 2.4, "1000 T nm": 40.0}, "PBEsol": {"100 T nm": 2.4, "1000 T nm": 40.0}, "LAK": {"100 T nm": 2.4, "1000 T nm": 40.0}, "HSE06": {"100 T nm": 2.2, "1000 T nm": 38.0}, "r²SCAN with spin–orbit coupling": {"100 T nm": 1.9, "1000 T nm": 37.0}}, "in_r²SCAN_at_100_T_nm": {"field along x": {"current along x": 3.0, "current along y": 3.1, "current along z": 3.9}, "field along y": {"current along x": 4.5, "current along y": 1.8, "current along z": 3.9}, "field along z": {"current along x": 4.6, "current along y": 2.8, "current along z": 2.4}}}, "Fermi_surface": {"r²SCAN": {"rho_lambda_1e-16_ohm_m2": {"xx": 23.4, "xz": -2.33, "yy": 24.3, "zx": -2.33, "zz": 27.1, "mean": 24.7}, "mean_speed_1e5_m_s": 2.97, "ballistic_conductance_1e15_S_m2": {"(001)": 0.294, "(100)": 0.329, "(010)": 0.309, "(110)": 0.308, "(101)": 0.32, "(011)": 0.306, "(111)": 0.315}}, "PBEsol": {"rho_lambda_1e-16_ohm_m2": {"xx": 24.3, "xz": -0.708, "yy": 25.3, "zx": -0.708, "zz": 26.5, "mean": 25.3}, "mean_speed_1e5_m_s": 2.72, "ballistic_conductance_1e15_S_m2": {"(001)": 0.292, "(100)": 0.313, "(010)": 0.296, "(110)": 0.297, "(101)": 0.299, "(011)": 0.296, "(111)": 0.3}}, "LAK": {"rho_lambda_1e-16_ohm_m2": {"xx": 22.8, "xz": -3.43, "yy": 23.6, "zx": -3.43, "zz": 27.5, "mean": 24.2}, "mean_speed_1e5_m_s": 3.06, "ballistic_conductance_1e15_S_m2": {"(001)": 0.297, "(100)": 0.339, "(010)": 0.316, "(110)": 0.317, "(101)": 0.334, "(011)": 0.312, "(111)": 0.327}}, "HSE06": {"rho_lambda_1e-16_ohm_m2": {"xx": 24.0, "xz": -3.39, "yy": 24.4, "zx": -3.39, "zz": 29.6, "mean": 25.5}, "mean_speed_1e5_m_s": 3.96, "ballistic_conductance_1e15_S_m2": {"(001)": 0.278, "(100)": 0.322, "(010)": 0.305, "(110)": 0.302, "(101)": 0.314, "(011)": 0.297, "(111)": 0.31}}, "r²SCAN with spin–orbit coupling": {"rho_lambda_1e-16_ohm_m2": {"xx": 25.5, "xz": -2.09, "yy": 25.7, "zx": -2.09, "zz": 28.7, "mean": 26.4}, "mean_speed_1e5_m_s": 2.73, "ballistic_conductance_1e15_S_m2": {"(001)": 0.276, "(100)": 0.302, "(010)": 0.289, "(110)": 0.287, "(101)": 0.293, "(011)": 0.287, "(111)": 0.292}}}, "at_0_K": {"Hall_coefficient_1e-10_m3_C": {"r²SCAN": {"equal_mean_free_paths": {"xx": -0.497, "xz": -0.362, "yy": 0.843, "zx": -0.082, "zz": -3.06, "mean": -0.905}, "equal_relaxation_times": {"xx": 4.53, "xz": -2.53, "yy": -0.321, "zx": -1.73, "zz": -0.048, "mean": 1.39}}}, "largest_change_of_a_component_with_finer_meshes_and_sheets_in_r²SCAN": {"equal_mean_free_paths": {"1e-10_m3_C": 0.008, "percent_of_the_largest_component": 0.3}, "equal_relaxation_times": {"1e-10_m3_C": 0.011, "percent_of_the_largest_component": 0.3}}}, "copper_calculated_likewise": {"Hall_coefficient_at_295_K_1e-10_m3_C": {"with_the_phonons'_scattering": {"r²SCAN": -0.399, "PBEsol": -0.389, "RPBE": -0.477}, "equal_mean_free_paths": {"r²SCAN": -0.357, "PBEsol": -0.358, "LAK": -0.35, "HSE06": -0.375}, "equal_relaxation_times": {"r²SCAN": -0.452, "PBEsol": -0.453, "LAK": -0.444, "HSE06": -0.472}}, "transverse_magnetoresistance_at_100_T_nm_percent": {"r²SCAN": 0.027, "PBEsol": 0.027, "LAK": 0.027, "HSE06": 0.028}}, "structure_in_r²SCAN": {"conventional_cell": {"lengths_A": [5.591, 5.3763, 9.4862], "angles_deg": [90.0, 93.61, 90.0]}, "primitive_vectors_A": [[5.591, 0.0, 0.0], [0.0, 5.3763, 0.0], [-0.5981, 0.0, 9.4674]], "fractional_sites": [["Pd", 0.0, 0.0, 0.0], ["Pd", 0.0, 0.5, 0.5], ["Pd", 0.071, 0.1553, 0.2924], ["Pd", 0.929, 0.6553, 0.2076], ["Pd", 0.929, 0.8447, 0.7076], ["Pd", 0.071, 0.3447, 0.7924], ["Pd", 0.2951, 0.0814, 0.5735], ["Pd", 0.7049, 0.5814, 0.9265], ["Pd", 0.7049, 0.9186, 0.4265], ["Pd", 0.2951, 0.4186, 0.0735], ["Pd", 0.4693, 0.5981, 0.6499], ["Pd", 0.5307, 0.0981, 0.8501], ["Pd", 0.5307, 0.4019, 0.3501], ["Pd", 0.4693, 0.9019, 0.1499], ["Se", 0.2733, 0.7279, 0.8786], ["Se", 0.7267, 0.2279, 0.6214], ["Se", 0.7267, 0.2721, 0.1214], ["Se", 0.2733, 0.7721, 0.3786]]}, "notes_on_the_results": {"doubts": ["In HSE06 the program warned of a possible lower state, with a gap or unpaired spins, though true metals can get that warning too. None was searched for.", "The mean Hall coefficient's sign depends on the scattering: r²SCAN's for equal paths is the opposite of that for equal times, and so may be wrong.", "In r²SCAN its bands' parts of the mean Hall coefficient for equal paths nearly cancel, so unequal scattering could change even its sign.", "In r²SCAN, LAK and HSE06 the Hall tensor's terms change sharply with energy, which our row of energies may not resolve, so at 295 K it may be 10% off or more."]}, "run_times": ["r²SCAN relaxation of the crystal, with a search for lower electronic states, in our DFT code (18 atoms): 729 s on 32 vCPUs (Intel Xeon).", "r²SCAN Fermi sheets at 295 K, with their orbits in a magnetic field, in our DFT code, in which at least one calculation stopped for want of memory: 337 s on 16 vCPUs (Intel Xeon).", "r²SCAN Fermi sheets at 295 K, with their orbits in a magnetic field, in our DFT code (18 atoms): 168 s on 16 vCPUs (Intel Xeon).", "r²SCAN Fermi sheets at 0 K, with their orbits in a magnetic field, in our DFT code, 2 runs (18 atoms): 159 to 341 s each on 16 vCPUs (AMD EPYC, Intel Xeon).", "PBEsol Fermi sheets at 295 K, with their orbits in a magnetic field, in our DFT code (18 atoms): 1,014 s on 16 vCPUs (Intel Xeon).", "LAK Fermi sheets at 295 K, with their orbits in a magnetic field, in our DFT code, in which at least one calculation stopped for want of memory: 373 s on 16 vCPUs (Intel Xeon).", "LAK Fermi sheets at 295 K, with their orbits in a magnetic field, in our DFT code (18 atoms): 229 s on 16 vCPUs (Intel Xeon).", "HSE06 Fermi sheets at 295 K, with their orbits in a magnetic field, in our DFT code, in which at least one calculation stopped for want of memory: 814 s on 16 vCPUs (Intel Xeon).", "HSE06 Fermi sheets at 295 K, with their orbits in a magnetic field, in our DFT code (18 atoms): 326 s on 16 vCPUs (Intel Xeon).", "r²SCAN with spin–orbit coupling Fermi sheets at 295 K, with their orbits in a magnetic field, in our DFT code, in which at least one calculation stopped for want of memory: 947 s on 16 vCPUs (Intel Xeon).", "r²SCAN with spin–orbit coupling Fermi sheets at 295 K, with their orbits in a magnetic field, in our DFT code (18 atoms): 671 s on 16 vCPUs (Intel Xeon).", "r²SCAN Fermi sheets at 295 K, for the sum over their triangles, in our DFT code (18 atoms): 2,038 s on 16 vCPUs (Intel Xeon).", "LAK Fermi sheets at 295 K, for the sum over their triangles, in our DFT code (18 atoms): 1,398 s on 16 vCPUs (Intel Xeon).", "HSE06 Fermi sheets at 295 K, for the sum over their triangles, in our DFT code (18 atoms): 2,048 s on 16 vCPUs (Intel Xeon).", "r²SCAN with spin–orbit coupling Fermi sheets at 295 K, for the sum over their triangles, in our DFT code, in which at least one calculation stopped for want of memory: 488 s on 16 vCPUs (Intel Xeon).", "r²SCAN with spin–orbit coupling Fermi sheets at 295 K, for the sum over their triangles, in our DFT code (18 atoms): 1,448 s on 32 vCPUs (AMD EPYC)."]}